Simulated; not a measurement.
{"formula": "Cs2CuMnBr6", "space_group": "P4/nmm", "property": "a calculation that gave no result", "of": {"calculation": "a fit to the energies of spin orders", "settings": {"transition": "Curie"}}, "method": {"name": "a fit to the energies of spin orders, for the crystal as relaxed in r²SCAN+U+rVV10 (U = 1.7 eV on Mn)", "program": "The DFT code for the ground state"}, "notes": ["The remaining notes are on the crystal's structure and ground state.", "r²SCAN binds monovalent Cu in halides too weakly against divalent Cu and the metal, by 0.3 to 0.5 eV for each Cu atom in our tests against measurement. So it makes the real CuCl, CuBr and CuI unstable, and halides with less Cu too stable.", "r²SCAN+U+rVV10 can choose the wrong magnetic order, or give one to a crystal that really has none."], "caution": "The crystal's structure or ground state is in some doubt; see the notes after the results.", "structure": {"origin_choice": 2, "cell": {"a": 7.369, "c": 11.035}, "sites": [["Cs", "2a", 0.75, 0.25, 0], ["Cs", "2b", 0.75, 0.25, 0.5], ["Cu", "2c", 0.25, 0.25, 0.2487], ["Mn", "2c", 0.25, 0.25, 0.7503], ["Br", "2c", 0.25, 0.25, 0.5213], ["Br", "2c", 0.25, 0.25, 0.9793], ["Br", "8j", 0.013, 0.013, 0.2499]], "relaxed_in": "r²SCAN+U+rVV10 (U = 1.7 eV on Mn)", "starting_structure": "a calculated one from the Alexandria database"}, "ground_state": {"method": "r²SCAN+U+rVV10", "program": "dft", "energy_above_hull_meV_per_atom": 21, "magnetic_order": "ferrimagnetic"}, "notes_on_the_results": {"notes": ["The calculation in r²SCAN+U+rVV10 (U = 1.7 eV on Mn) gave no ordering temperature. The couplings were to be fitted to the energies of collinear orders. 12 runs were made, in cells of up to 80 atoms, of which 5 are left out, for moments that changed their sizes or directions. The k-meshes have 8 to 16 points. That leaves too few to fix the couplings, so there are no values. Spins that turn over or change size with their order don't follow a Heisenberg model.", "The remaining notes are on the crystal's structure and ground state.", "The crystal's structure is within 0.1 Å of space group I4/mmm.", "The crystal's relaxation began in space group I4/mmm with 10 atoms in the primitive cell, and didn't keep that symmetry.", "The gap depends on the magnetic order: on the k-points of the final runs in r²SCAN+U+rVV10, an order with opposed spins at +9.1 meV per Mn has a gap about 0.5 eV wider than the given order's.", "The crystal has moments on Cu, which has no U, and in our tests on such compounds so narrow a gap in r²SCAN+U+rVV10 was typically a seventh of HSE06's."]}, "run_times": {"this_calculation": ["r²SCAN+U+rVV10 single point, 12 runs (spin-polarised): from 25 s (40 atoms, 16 k-points) to 3.1 min (80 atoms, 8 k-points) on 16 vCPUs (Intel Xeon), summing to 14 min."]}}